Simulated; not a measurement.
{"formula": "Cu2CdGeSe3S", "space_group": "Cm", "property": "Seebeck coefficient against doping and temperature", "of": {"carriers": "holes"}, "method": {"name": "Boltzmann equation at a constant relaxation time, on HSE06's bands with spin–orbit coupling, as our own script fitted them to its levels and r²SCAN's", "program": "The DFT code and BoltzTraP2 26.3.1", "known_error": "In our tests on 16 doped crystals with gaps under 1 eV in r²SCAN, it missed 66 measured coefficients by 20 μV/K in the median, and nine in ten by under 70."}, "notes": ["BoltzTraP2 interpolated the bands from 527 k-points that symmetry leaves distinct, and misses further points near the edges by about 2 meV.", "Each mass is that of one parabolic band with as many holes and the same conductivity or Seebeck coefficient.", "The values without an axis are for grains of all orientations side by side. In so low a symmetry the axes are the conductivity's principal ones, which are found anew at each doping and temperature.", "While one sign of carrier conducts, the coefficient depends on how the relaxation time changes with energy, and not on its length. The second set of values has scattering in proportion to the density of states, which in doped crystals missed measurements by more, nearly always falling short, and sometimes had the wrong sign.", "Doping only moves the Fermi level in the static crystal's bands, which is crude at 10²¹ per cm³. Phonon drag and polarons are left out, and whether the crystal can be so doped or so heated isn't calculated.", "The remaining notes are on the crystal's structure and ground state.", "r²SCAN puts Cu's and Ag's filled d levels too high, so such a compound's gap is typically 0.6 to 1.1 eV too narrow, and can close."], "caution": "Some of these results are doubtful; see the notes after them.", "structure": {"cell": {"a": 8.054, "b": 8.074, "c": 6.76, "beta": 126.05}, "sites": [["Cu", "4b", 0, 0.2356, 0], ["Cd", "2a", 0.4869, 0, 0.4781], ["Ge", "2a", 0.9993, 0, 0.4831], ["Se", "2a", 0.6307, 0, 0.2102], ["Se", "4b", 0.1311, 0.2315, 0.757], ["S", "2a", 0.0929, 0, 0.2239]], "relaxed_in": "r²SCAN", "starting_structure": "a calculated one from the Open Quantum Materials Database"}, "values": {"net_doping_per_cm3": [1e+18, 1e+19, 1e+20, 1e+21], "seebeck_coefficient_microvolt_per_K": {"300 K": [468, 282, 135, 56], "600 K": [610, 414, 234, 105], "900 K": [665, 493, 303, 145]}, "seebeck_coefficient_with_scattering_by_density_of_states_microvolt_per_K": {"300 K": [352, 173, 65, 24], "600 K": [492, 298, 133, 42], "900 K": [156, 371, 193, 63]}, "seebeck_coefficient_by_axis_microvolt_per_K": {"best conducting": {"300 K": [447, 261, 122, 48], "600 K": [586, 391, 213, 94], "900 K": [649, 470, 282, 135]}, "second": {"300 K": [498, 307, 147, 60], "600 K": [631, 434, 250, 110], "900 K": [679, 511, 318, 156]}, "third": {"300 K": [502, 313, 151, 61], "600 K": [636, 440, 254, 114], "900 K": [678, 511, 319, 147]}}, "conductivity_over_relaxation_time_1e18_per_ohm_m_s": {"300 K": [0.049, 0.47, 4.2, 35], "600 K": [0.041, 0.41, 3.9, 34], "900 K": [0.037, 0.37, 3.6, 32]}, "conductivity_over_relaxation_time_by_axis_1e18_per_ohm_m_s": {"best conducting": {"300 K": [0.088, 0.82, 6.5, 41], "600 K": [0.062, 0.61, 5.5, 40], "900 K": [0.05, 0.49, 4.7, 37]}, "second": {"300 K": [0.03, 0.3, 3.2, 32], "600 K": [0.031, 0.31, 3.1, 31], "900 K": [0.031, 0.3, 3.0, 29]}, "third": {"300 K": [0.028, 0.29, 3.1, 31], "600 K": [0.03, 0.31, 3.1, 30], "900 K": [0.031, 0.3, 3.0, 29]}}, "undoped_seebeck_coefficient_microvolt_per_K": {"600 K": -538, "900 K": -348}, "undoped_seebeck_coefficient_with_scattering_by_density_of_states_microvolt_per_K": {"600 K": -818, "900 K": -540}, "undoped_seebeck_coefficient_by_axis_microvolt_per_K": {"best conducting": {"600 K": -438, "900 K": -307}, "second": {"600 K": -590, "900 K": -364}, "third": {"600 K": -604, "900 K": -379}}, "undoped_conductivity_over_relaxation_time_1e18_per_ohm_m_s": {"600 K": 0.00027, "900 K": 0.012}, "undoped_conductivity_over_relaxation_time_by_axis_1e18_per_ohm_m_s": {"best conducting": {"600 K": 0.0003, "900 K": 0.014}, "second": {"600 K": 0.00025, "900 K": 0.012}, "third": {"600 K": 0.00024, "900 K": 0.012}}, "undoped_carriers_of_each_sign_per_cm3": {"600 K": 1100000000000000.0, "900 K": 6e+16}, "fermi_level_below_the_valence_band_top_eV": {"300 K": [-0.07, 0.0, 0.08, 0.27], "600 K": [-0.21, -0.09, 0.04, 0.25], "900 K": [-0.39, -0.21, -0.02, 0.22]}, "conductivity_mass_in_electron_masses": {"300 K": [0.58, 0.6, 0.67, 0.81], "600 K": [0.69, 0.69, 0.72, 0.83], "900 K": [0.77, 0.77, 0.79, 0.89]}, "seebeck_mass_in_electron_masses": {"300 K": [0.82, 0.88, 1.1, 1.9], "600 K": [1.2, 1.2, 1.4, 1.9], "900 K": [1.5, 1.5, 1.6, 1.9]}, "highest_power_factor_over_relaxation_time_1e10_W_per_m_K2_s": {"300 K": 11, "600 K": 37, "900 K": 67}, "doping_at_that_power_factor_per_cm3": {"300 K": 1e+21, "600 K": 1e+21, "900 K": 1e+21}, "seebeck_coefficient_at_that_power_factor_microvolt_per_K": {"300 K": 56, "600 K": 105, "900 K": 145}, "with_a_coefficient_of_at_least_100_microvolt_per_K": {"highest_power_factor_over_relaxation_time_1e10_W_per_m_K2_s": {"300 K": 8.6}, "doping_at_that_power_factor_per_cm3": {"300 K": 2e+20}, "seebeck_coefficient_at_that_power_factor_microvolt_per_K": {"300 K": 101}}, "gap_of_these_bands_eV": 0.97}, "ground_state": {"method": "r²SCAN", "program": "dft", "energy_above_hull_meV_per_atom": 9, "magnetic_order": "none"}, "notes_on_the_results": {"notes": ["The bands are r²SCAN's, corrected by a fit to HSE06's own levels at 52 k-points. Near the edges the fit misses a point that is left out of it by about 8 meV, on average.", "The bands have a gap of 0.97 eV, against a gap of 0.28 eV in r²SCAN with spin–orbit coupling. HSE06 was made self-consistent on a thin k-mesh, which can widen a narrow gap by about 0.05 eV.", "Within 0.3 eV of their top, the valence bands have maxima at Γ (one valley), at Γ (one valley, 0.05 eV lower) and at Γ (one valley, 0.18 eV lower). Near the valence band's top the fit misses one of HSE06's own levels by 29 meV, so a valley there may be only the fit's, and the holes' masses and coefficients may be well off.", "The undoped crystal's own electrons and holes change the coefficient by 10 μV/K or more up to 10¹⁸ per cm³ at 900 K, and the second set's often at heavier doping and lower temperature too. Those values hang on the gap, and on giving electrons and holes the same relaxation time.", "The undoped values hang on the gap, and the coefficient above all on the assumption that electrons and holes have the same relaxation time. At 600 and 900 K they hold only for a perfect crystal, since a real one's defects can outnumber so few carriers. At 600 K the coefficient can be tens of μV/K off, since the sums count no state over 18 kT from the Fermi level. At 300 K the gap is too wide for the sums to give them.", "The highest power factor is sought among the dopings of 10¹⁷ to 10²¹ per cm³ that give the coefficient the carriers' own sign, and leave the Fermi level within 0.5 eV of the gap. At 300, 600 and 900 K it is still rising at one of those limits. At 300 K its coefficient is under 100 μV/K in size, so the carriers' own conduction of heat would leave a poor thermoelectric."]}, "run_times": {"this_property": ["r²SCAN+SOC single point with band energies, 10 runs (8 atoms, 5×5×5 k-mesh): from 15 s (bands at 11 k-points) to 61 s (bands at 34 k-points) on 16 vCPUs, summing to 6.8 min.", "Gaussian-process model of a hybrid's correction to the bands, 4 runs: 3 to 5 s each on 4 vCPUs (AMD EPYC), summing to 16 s.", "HSE06+SOC single point with band energies, 3 runs (8 atoms, 3×3×3 k-mesh, light settings): from 2.6 min (bands at 12 k-points) to 4.0 min (bands at 18 k-points) on 16 vCPUs (AMD EPYC), summing to 9.7 min.", "BoltzTraP2, band interpolation and Boltzmann transport (8 atoms, 10 bands, 527 irreducible k-points): 45 s on 4 vCPUs (AMD EPYC).", "BoltzTraP2, band interpolation and search for valleys (8 atoms, 10 bands, 527 irreducible k-points): 39 s on 4 vCPUs (AMD EPYC).", "Together these used 4.5 vCPU-hours."]}}